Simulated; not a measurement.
{"formula": "Ba2AuZn", "space_group": "R3m", "property": "one free layer's structure and bands, and the energy to peel it off the crystal", "method": {"name": "r²SCAN+rVV10", "program": "dft", "known_error": "In our tests its exfoliation energies lay within the wide scatter of measurements for three crystals and 35% under the one measurement for a fourth, and of gapless layers only graphene has been compared, whose work function it put 0.3 eV too low."}, "notes": ["The layer's values leave out spin–orbit coupling.", "The layer was relaxed with about 14 Å of vacuum between its images, keeping its symmetry, and wasn't tested for distortions or unstable vibrations. Its cell is converged to about 0.3% by its stress, with any steps made between relaxations in fixed cells.", "The space group and the ground state are the bulk crystal's, as are the sizes of the errors in the later notes, though their warnings about the method hold for the layer too."], "caution": "Some of these results are doubtful; see the notes after them.", "values": {"exfoliation_energy_meV_per_Å2": 32.1, "exfoliation_energy_meV_per_atom": 149, "layer_band_gap_eV": 0.0, "layer_states_at_fermi_level_per_eV_per_atom": 1.07, "layer_work_function_eV": 2.7, "layer_magnetic_order": "none", "layer_thickness_between_outermost_nuclei_Å": 4.07, "layer_strain_when_freed_percent": 0.4, "layer_spacing_in_the_crystal_Å": 8.33, "shortest_contact_between_layers_Å": 4.93}, "structure": {"free_layer": {"layer_group_in_its_standard_setting": "p-6m2", "cell": {"a": 4.658, "b": 4.658, "gamma": 120.0}, "columns": ["element", "x", "y", "height_Å"], "atoms": [["Ba", 0.0, 0.0, -2.037], ["Ba", 0.0, 0.0, 2.037], ["Au", 0.3333, 0.6667, 0.0], ["Zn", 0.6667, 0.3333, 0.0]], "relaxed_in": "r²SCAN+rVV10"}, "bulk_crystal": {"cell": {"a": 4.638, "c": 25.004}, "sites": [["Ba", "3a", 0, 0, 0], ["Ba", "3a", 0, 0, 0.1678], ["Au", "3a", 0, 0, 0.4172], ["Zn", "3a", 0, 0, 0.7506]], "relaxed_in": "r²SCAN+rVV10", "starting_structure": "a calculated one from the Alexandria database"}}, "ground_state": {"method": "r²SCAN+rVV10", "program": "dft", "energy_above_hull_meV_per_atom": 20, "magnetic_order": "none"}, "notes_on_the_results": {"notes": ["Those differ slightly, which adds to the error of any difference between the runs, and can by itself fail a check.", "The shortest contact between the crystal's layers is Ba–Ba, which may be partly a chemical bond, unlike those in the van der Waals crystals of our tests."]}, "run_times": {"this_property": ["r²SCAN+rVV10 single point (4 atoms, 1,152 k-points): 46 s on 4 vCPUs (AMD EPYC).", "r²SCAN+rVV10 single point (4 atoms, 1,152 k-points): 26 s on 16 vCPUs (AMD EPYC).", "r²SCAN+rVV10 single point, 4 runs (4 atoms, 144 k-points, cell with vacuum): from 24 s to 2.8 min (spin-polarised) on 4 vCPUs (AMD EPYC), summing to 6.5 min.", "r²SCAN+rVV10 relaxation in a fixed cell, 3 runs (4 atoms, 144 k-points, cell with vacuum): from 45 s (3 steps) to 65 s (4 steps) on 4 vCPUs (AMD EPYC), summing to 2.7 min.", "r²SCAN+rVV10 single point with band energies (4 atoms, 144 k-points, bands at 78 k-points, cell with vacuum): 43 s on 4 vCPUs (AMD EPYC).", "Together these used 49 vCPU-minutes."]}}